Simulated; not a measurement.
{"formula": "Ag9ZnGa2", "space_group": "P4/mmm", "property": "optical response and colour of a metal", "method": {"name": "r²SCAN", "program": "dft", "known_error": "In our tests on 21 metals, its reflectance near 633 nm missed the measured one by 4 percentage points in the median, but by 19 to 28 in copper, TiN and AuAl₂, and in an earlier test by 38 in VN."}, "notes": ["The spectrum is that of independent particles, without local fields or spin–orbit coupling. The free electrons' damping isn't calculated, but taken as 0.1 eV. The transitions between bands are smeared by 0.1 eV, and their lifetimes, which would smooth peaks and dips, are left out.", "A reflectance is a flat surface's at normal incidence, and the colour is that of its mirror reflection in daylight. They and ε are means over polarisations. The film is free-standing and has that mean ε, and the sunlight is AM1.5G. The sphere is far smaller than the wavelength, and a value for a range is a mean over photon energy.", "r²SCAN puts the filled d bands of Ag too high, so any transitions from them begin too low, in a true metal by some tenths of an eV.", "The lowest plasmon is taken as the first energy at which ε₁ rises through zero with an ε₂ under 2, or under 5 if that zero is sharp."], "values": {"unscreened_plasma_energy_of_free_electrons_eV": 7.5, "least_unscreened_plasma_energy_over_polarisations_eV": 7.09, "polarisation_of_plasmon_and_onset": "none, as they are those of the mean ε", "lowest_plasmon_eV": null, "interband_onset_eV": null, "reflectance_percent": {"450 nm": 79, "550 nm": 87, "633 nm": 88, "650 nm": 88}, "permittivity_at_633_nm": {"ε1": -21, "ε2": 6.8}, "interband_ε2": {"0.5 eV": 79, "0.75 eV": 44, "1 eV": 27, "1.25 eV": 19, "1.5 eV": 10, "2 eV": 5.8, "3 eV": 2.9, "5 eV": 4.0}, "plasmonic_quality_−ε1/ε2_at_633_nm": 3.0, "colour_CIELAB": {"L*": 95, "a*": -2, "b*": 6, "C*": 6}, "sunlight_absorbed_by_an_opaque_piece_percent": 14, "daylight_through_a_10_nm_film_percent": 40, "width_of_hyperbolic_range_eV": 0.0, "absorption_of_a_small_sphere_in_water_um2_per_um3": {"400 to 700 nm": 29, "700 to 1350 nm": 1.3}, "mean_interband_ε2_from_800_to_2500_nm": 32}, "structure": {"cell": {"a": 4.055, "c": 12.239}, "sites": [["Ag", "1a", 0, 0, 0], ["Ag", "2e", 0, 0.5, 0.5], ["Ag", "2g", 0, 0, 0.3319], ["Ag", "4i", 0, 0.5, 0.1643], ["Zn", "1c", 0.5, 0.5, 0], ["Ga", "2h", 0.5, 0.5, 0.3322]], "relaxed_in": "r²SCAN", "starting_structure": "a calculated one from the Alexandria database"}, "ground_state": {"method": "r²SCAN", "program": "dft", "energy_above_hull_meV_per_atom": 36, "magnetic_order": "none"}, "notes_on_the_results": {"notes": ["The free electrons' plasma energy is 7.50 eV (7.7 across c and 7.1 along c). The mean ε₁ first rises through zero at 7.82 eV, but with an ε₂ of 2.3 that is too damped to count as a plasmon. With such a loss a zero counts only if its width is under a fifth of its energy, and this one's width is more than that energy. The mean ε has no plasmon up to 23 eV.", "Up to 8 eV, the mean ε₂ of the transitions between bands has a local peak of 6.4 at 3.5 eV. It is already over 1 at 0.3 eV, the lowest energy that is looked at, so no onset is given.", "Between 0.5 and 5 eV, a small sphere of it in water absorbs with its most prominent peak at 3.01 eV, where its cross-section for each volume is 100 μm² per μm³ and ε is −3.9 + 3.1i for the polarisation that absorbs most. The sphere's plasmon needs ε₁ near −3.5 and a small ε₂."]}, "run_times": {"this_property": ["r²SCAN single point with independent-particle optics (12 atoms, 288 k-points, 169 bands, k·p interpolation between the k-points): 2.3 min on 4 vCPUs (AMD EPYC)."]}}